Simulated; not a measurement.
{"formula": "Sr2Zn5Al3", "space_group": "P-4m2", "property": "orbital make-up of the electronic states", "method": {"name": "r²SCAN, with Löwdin's projections of the states", "program": "our DFT code", "known_error": "In our tests on 61 crystals, our DFT code and VASP agreed within 0.05 eV on a centre and 1 point on a share nine times in ten, but another choice of orbitals often changes a share by 10 to 60% of itself, and typically moves a centre by 0.1 eV, or by 0.3 for an early metal's d and 0.7 for a metal's p."}, "notes": ["Our DFT code projects the states on free atoms' orbitals, made orthogonal by Löwdin's method, and our own script averages over energy, so counts and shares are approximate.", "A shell's centre is the mean energy of the middle 80% of its filled states, over all its element's atoms, and its marks are the means around their 10% and 90% points. Its count includes its share of the bonds, so a formally empty shell has one too.", "In our tests against measurement (in arXiv:1505.05245 and arXiv:2007.11150), r²SCAN put the d states of Zn and Cd 1.6 to 3.2 eV too high.", "Energies are from the Fermi level, and states are counted down to −17 eV. A shell may have gaps between its marks, so its centre is a mean and needn't be a level. Weight in a distant band can pull a mark far out, and the centre too.", "Densities of states are of both spins, and are converged to about 5%, except beside narrow peaks and in dips. Those at the Fermi level are averaged over about 0.1 eV, so beside a steep edge they take in its tail.", "The rest of the states lies in shells that aren't named, such as most elements' outer s, or in no orbital, as between the atoms. Most metals' empty p shells aren't projected on, so their neighbours' counts and shares take in part of that weight.", "The empty d shell of Sr is projected on for the shares, and not for the counts.", "The d shell of Sr is wide enough to take in part of the neighbours' states, so its weight at the Fermi level can be too high."], "values": {"filled_shells": {"Zn 3d": {"electrons_per_atom": 10.0, "centre_eV": -7.39, "lower_mark_eV": -7.8, "upper_mark_eV": -6.9}, "Al 3p": {"electrons_per_atom": 2.8, "centre_eV": -2.63, "lower_mark_eV": -6.4, "upper_mark_eV": -0.6}}, "states_at_the_fermi_level_per_eV_per_atom": 0.43, "mean_states_per_eV_per_atom_in_ranges_from_the_fermi_level": {"−1.5 to 0 eV": 0.42, "−0.3 to 0 eV": 0.47, "0 to 0.3 eV": 0.4, "0 to 1.5 eV": 0.31}, "shares_at_the_fermi_level_percent": {"Sr 4d": 34, "Al 3p": 27, "Zn 3d": 1, "the rest": 38}, "states_at_the_fermi_level_per_eV_per_atom_of_its_element": {"Sr 4d": 0.72, "Zn 3d": 0.01, "Al 3p": 0.39}}, "structure": {"cell": {"a": 4.395, "c": 10.728}, "sites": [["Sr", "2g", 0, 0.5, 0.2428], ["Zn", "1a", 0, 0, 0], ["Zn", "1b", 0.5, 0.5, 0], ["Zn", "1c", 0.5, 0.5, 0.5], ["Zn", "2g", 0, 0.5, 0.8787], ["Al", "1d", 0, 0, 0.5], ["Al", "2g", 0, 0.5, 0.6387]], "relaxed_in": "r²SCAN", "starting_structure": "a calculated one from the Alexandria database"}, "ground_state": {"method": "r²SCAN", "program": "our DFT code", "energy_above_hull_meV_per_atom": 61, "magnetic_order": "none"}, "notes_on_the_results": {"notes": ["Within 1.5 eV of the Fermi level the density of states, per eV and atom and averaged over about 0.1 eV, is highest (0.54) at −0.40 eV. It stays above half of that from −2.58 to +1.03 eV, which reaches beyond those 1.5 eV. Within 1.5 eV of the Fermi level it is lowest (0.22) at the upper end of that range."]}, "run_times": {"this_property": ["Our DFT code, r²SCAN single point with density of states, 2 runs (10 atoms, 256 k-points, 1,350-point k-mesh for the density of states): 22 s each on 16 vCPUs (AMD EPYC).", "Of these, the runs added for the analysis of the shells (methods run: r²SCAN) used 5.9 vCPU-minutes.", "Of these, the runs added for the analysis of the Fermi level (methods run: r²SCAN) used 5.9 vCPU-minutes.", "A calculation may also rest on runs that weren't added for it."]}}